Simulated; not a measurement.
{"formula": "Pd5Ag7", "space_group": "C2/m", "property": "Bader charges", "method": {"name": "r²SCAN, with Bader's analysis of the density", "program": "our DFT code", "known_error": "In our tests on over 100 crystals, our DFT code's and VASP's mean charges of an element differed by 0.01 e in the median, and by about 0.3 e at most, in perchlorates, where our DFT code's match a calculation with all the electrons."}, "notes": ["Sites are numbered by element in the order of the structure's list, and are given only where an element's atoms differ by 0.05 e or more.", "A Bader charge is not an oxidation state: in a salt it's usually smaller, and in an alloy it also counts how the atoms share the space.", "Our own script averages the atoms' charges, and gives any maximum of the density on a bond between two like atoms of a non-metal or metalloid to those atoms.", "Electrons between the atoms, as in an electride, count as an atom's unless the density has a maximum there."], "structure": {"cell": {"a": 14.711, "b": 2.837, "c": 10.527, "beta": 117.81}, "sites": [["Pd", "2a", 0, 0, 0], ["Pd", "4i", 0.1679, 0, 0.502], ["Pd", "4i", 0.3069, 0, 0.2532], ["Ag", "2d", 0, 0.5, 0.5], ["Ag", "4i", 0.0287, 0, 0.751], ["Ag", "4i", 0.3323, 0, 0.9965], ["Ag", "4i", 0.36, 0, 0.7476]], "relaxed_in": "r²SCAN", "starting_structure": "a calculated one from the Alexandria database"}, "values": {"mean_charges_e": {"Pd": -0.15, "Ag": 0.1}, "charges_of_unlike_sites_e": {"Pd1": -0.18, "Pd2": -0.12, "Pd3": -0.15}, "mean_basin_volumes_Å3": {"Pd": 16.6, "Ag": 15.9}}, "ground_state": {"method": "r²SCAN", "program": "our DFT code", "energy_above_hull_meV_per_atom": 8, "magnetic_order": "none"}, "run_times": {"this_property": ["Our DFT code, r²SCAN single point with Bader charges (12 atoms, 480 k-points): 48 s on 16 vCPUs (Intel Xeon)."]}}